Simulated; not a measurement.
{"formula": "KNaAuBi", "space_group": "P2_1/m", "property": "refractive index and optical absorption", "method": {"name": "r²SCAN+rVV10 by independent particles, moved to HSE06's gap, without excitons, local fields, phonons or spin–orbit coupling", "program": "dft", "known_error": "In our tests on 54 crystals with direct gaps over 1.2 eV, it missed the refractive index measured below the gap by 3% on average, while Abbe numbers were about a quarter too high, and absorption near the edge was often only half the measured."}, "notes": ["If p, d or f levels of Au and Bi form a band edge, spin–orbit coupling mixes them, which can shrink the spread between polarisations.", "The onsets share the error of HSE06's gap. In our tests on 56 compounds of Tl, Pb or Bi, HSE06 without spin–orbit coupling missed the measured gap by 0.5 eV on average, and was usually too wide.", "Coordinates of k are in the reciprocal axes of the conventional cell.", "The remaining notes are on the crystal's structure and ground state.", "The ground state's two gaps alone don't show whether spin–orbit coupling has inverted the bands.", "Without spin–orbit coupling, the gap in r²SCAN+rVV10 of a compound of Pb, Bi or Po can be far wider than the real one, as it is in PbTe and Bi₂Te₃.", "With spin–orbit coupling a gap in r²SCAN+rVV10 is usually too narrow, unless the bands are inverted, so it needn't be nearer the real one than the gap without."], "caution": "Some of these results are doubtful; see the notes after them.", "values": {"refractive_index_at_long_wavelengths": 3.49, "electronic_permittivity": 12.2, "refractive_index_at_589_nm": 3.93, "refractive_index_at_589_nm_by_polarisation": {"along b": 3.33, "at 17° from a": 3.29, "at 32° from c": 5.1}, "birefringence_at_long_wavelengths": 1.282, "birefringence_at_589_nm": 1.806, "abbe_number": null, "onset_of_direct_absorption_at_1_per_μm_eV": 1.26, "onset_above_band_gap_eV": 0.3, "onset_of_direct_absorption_at_10_per_μm_eV": 1.44, "direct_absorption_at_589_nm_per_μm": 54, "efficiency_of_an_ideal_solar_cell_0.5_μm_thick_by_direct_absorption_percent": 22.6}, "structure": {"cell": {"a": 5.945, "b": 5.979, "c": 6.935, "beta": 104.91}, "sites": [["K", "2e", 0.4491, 0.25, 0.8446], ["Na", "2e", 0.8379, 0.25, 0.528], ["Au", "2a", 0, 0, 0], ["Bi", "2e", 0.2646, 0.25, 0.3118]], "relaxed_in": "r²SCAN+rVV10", "starting_structure": "a calculated one from the Open Quantum Materials Database"}, "ground_state": {"method": "r²SCAN+rVV10", "program": "dft", "energy_above_hull_meV_per_atom": 0, "magnetic_order": "none"}, "notes_on_the_results": {"notes": ["Every transition is moved up by 0.21 eV, which makes the least direct gap 1.26 eV, as in HSE06. The band gap in HSE06 is 0.96 eV, and without phonons nothing is absorbed between the two.", "The transition across r²SCAN+rVV10's least direct gap, at a point near k = (0.04, 0, 0.13), is allowed: its Kane energy 2|p|²/m is 3.78 eV, as a mean over polarisations.", "Some polarisation reaches 1 per μm at 1.26 eV, and at 1.64 eV all of them do, a spread of 0.38 eV. The first polarisation lies along b and the last perpendicular to the bc plane, 90° apart.", "Up to 8 eV, the mean ε₂, smoothed by 0.1 eV, has peaks of 20 at 2.1 eV and 4.8 at 5.7 eV.", "Light of 589 nm lies above the direct gap, so the index there is the real part of a complex one, which we haven't tested and which can change fast with the wavelength. The mean index doesn't rise from 656 nm to 486, where it is 4.75 and 3.09, so it has no Abbe number.", "Sunlight (AM1.5G) offers 50.6 mA/cm² above the band gap of 0.96 eV, of which a film 500 nm thick on a mirror, with no reflection at its front, absorbs 37.1 by direct transitions. With only the radiative loss of a perfect absorber with that gap, a film's efficiency would be 22.6%. With so indirect a gap a real film also absorbs with a phonon's help, as silicon does, and could be far more efficient.", "Spin–orbit coupling, which is left out, narrows the least direct gap by 0.37 eV, and may move the onsets by as much. A solar cell's efficiency could be far from this one."]}, "run_times": {"this_property": ["HSE06 single point with band energies (8 atoms, 60 k-points, bands at 11 k-points): 16 s on 16 vCPUs (AMD EPYC).", "r²SCAN+rVV10 single point with independent-particle optics (8 atoms, 150 k-points, 75-point k-mesh for the optics, 95 bands, k·p interpolation between the k-points): 74 s on 4 vCPUs (Intel Xeon).", "r²SCAN+rVV10 single point with independent-particle optics (8 atoms, 150 k-points, 1 k-point for the optics, 14 empty bands): 61 s on 4 vCPUs (Intel Xeon).", "Together these used 13 vCPU-minutes."]}}